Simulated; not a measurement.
{"step": "CH2NH2* → CH2NH* + H*", "face": "hexagonal MoSi₂(10-11)", "about": "Part of a network of reactions for the thermal atomic layer deposition of MoSi2 on itself. The slab was cut from the crystal at rev-vdW-DF2's lattice (a = 4.612, c = 6.600 Å), and is 6.8 Å thick, with its lowest 45% of atoms held and Si outermost. In rev-vdW-DF2 it had the lowest surface energy, by only 0.7%, of 24 endings of 6 low-index faces that aren't polar, each in its smallest cell, at chemical potentials midway between those of the film's equilibria with its two neighbouring solids. In rev-vdW-DF2's tests of this slab with Cl, CO and an adatom, a finer k-mesh than the energies' moved an energy of adsorption by up to 0.02 eV (1.5%), a wider cell (where the site was the same) by 0.02 eV (1.3%), and more held layers by 0.03 eV (2.0%), where the percentages are of those energies' mean size. The solid MoSi2 of a cycle's reactions is the usual form, against which this one's static energy is +0.028 eV an atom in rev-vdW-DF2. The film is taken to be this form of the crystal, though it may grow in another, or be amorphous.", "method": "Plane-wave PAW DFT in our DFT code. rev-vdW-DF2 made the structures and vibrations, from starts that learned potentials proposed, and r²SCAN+rVV10, optB88-vdW and RPBE are single points on those structures. optB88-vdW is close kin to rev-vdW-DF2, so their agreement shows little, and RPBE has no dispersion, so it binds large fragments too weakly. A star marks what is adsorbed. Each fragment is alone in its cell on a clean face, where a film that grows is crowded and rough. Energies are electronic, with no zero-point energy unless they say so. The slab is Mo18Si42, with its lowest 27 atoms held, in a cell of 1.07 nm² by 22.5 Å, with a dipole correction. Its k-mesh is 2×2 shifted for structures and 3×3 for energies, which are extrapolated from a Gaussian smearing of 0.2 eV. Each energy had a search for lower electronic states. rev-vdW-DF2's also tested for a magnet, and the other methods have spin only where it found one. Wavenumbers are with the slab held still, so by the reduced mass the stretch of a bond to one of its atoms is too low, by up to about half where that atom is much the lighter. Reactants and products are each at their lowest found, and apart, from runs that aren't among those timed here. Atoms count as bonded within 1.22 times the sum of their covalent radii plus 0.1 Å, and hollows of different stacking aren't told apart.", "search": "The learned potential PET-MAD began 18 scans and 40 guesses with the bonds half made, and refined the lowest, which it also tried at 24 other places. Another learned potential climbed from 32 copies of the lowest tops. DFT tried 4 of the lowest paths, and a lower one may exist. Moves between sites and conformers are taken to be faster than the step. One calculator jumped between all these structures, which is the likely cause of any warning on its trajectory's energy.", "known_errors": ["Against 15 barriers of small molecules on Ru, Rh, Ir and NiAl, derived from measurements (three are those of functionals that match molecular beams, one of them RPBE), the mean absolute error was 0.41 eV (46% of the mean size) in rev-vdW-DF2, 0.50 (55%) in r²SCAN+rVV10, 0.35 (39%) in optB88-vdW and 0.16 (18%) in RPBE. On average rev-vdW-DF2 put the 7 from the gas 0.56 eV (77%) too low, the 5 splittings on the surface 0.29 eV (31%) too low and the 3 recombinations 0.28 eV (22%) too high. In rev-vdW-DF2, 29 differences between them of over 0.2 eV (0.87 on average) were 58% off, and 86% had the right sign. So rev-vdW-DF2 missed our pass mark (0.2 eV and 25%, with differences under 50% off and 85% right in sign). RPBE met it. Trends between faces are barely tested. No measured case had a halogen, a precursor or a large ligand, or was on Mo or a silicide.", "A random 162 steps were searched again on PET-MAD alone, about three times as hard and from another seed. In rev-vdW-DF2 its top was over 0.1 eV lower (about 14% of a typical barrier) in 24, and that much higher in 11. Only 10 of the lower ones were converged saddles that lead to the products, and those were at most 0.5 eV lower.", "As a test of the program alone, VASP made r²SCAN+rVV10 single points on the same structures for 1099 steps of smaller fragments without spin. Its barriers differed from our DFT code's by a mean 0.004 eV (0.6% of their mean size), and by at most 0.03."], "outcome": "The top is a saddle that was converged on DFT's forces, with a negative curvature along its mode. DFT relaxations from its two sides gave the structures before and after it. Those could stop at 0.05 eV/Å, so either may be a shelf and no true minimum.", "top_above_the_reactants_eV": {"rev-vdW-DF2": 0.9, "r²SCAN+rVV10": 1.01, "optB88-vdW": 0.94, "RPBE": 0.99, "range": "0.11 eV, 11% of their mean size (0.11 eV without RPBE)"}, "reaction_energy_eV": {"rev-vdW-DF2": -0.44, "r²SCAN+rVV10": -0.46, "optB88-vdW": -0.45, "RPBE": -0.32, "range": "0.14 eV, 34% of their mean size (0.02 eV without RPBE)", "signs": "agree"}, "rates": {"about": "By transition-state theory, at kT/h over the highest in free energy of the top and the two sides, with no tunnelling, diffusion or count of equivalent paths. Where two fragments meet, a constant is per site, and is to be multiplied by both coverages. The adsorbate's atoms vibrate harmonically on a rigid slab, with imaginary modes and those under 50 cm⁻¹ raised to that, which understates the entropy of what is loosely bound.", "°C": [200, 300, 400], "forward": {"rev-vdW-DF2_zero_point_change_to_the_top_eV": -0.22, "rev-vdW-DF2_prefactor_over_the_top_at_300_°C_per_s": "6.8e+12", "log10_rate_constant_per_s": {"rev-vdW-DF2": [5.5, 6.8, 7.8], "r²SCAN+rVV10": [4.4, 5.9, 7.0], "optB88-vdW": [5.2, 6.6, 7.6], "RPBE": [4.6, 6.1, 7.1], "range": [1.1, 0.9, 0.8], "range_without_RPBE": [1.1, 0.9, 0.8]}}, "backward": {"rev-vdW-DF2_zero_point_change_to_the_top_eV": -0.08, "rev-vdW-DF2_prefactor_over_the_top_at_300_°C_per_s": "1.4e+13", "log10_rate_constant_per_s": {"rev-vdW-DF2": [-0.4, 2.0, 3.7], "r²SCAN+rVV10": [-1.8, 0.9, 2.8], "optB88-vdW": [-0.9, 1.6, 3.4], "RPBE": [-0.1, 2.3, 4.0], "range": [1.7, 1.4, 1.2], "range_without_RPBE": [1.4, 1.1, 0.9]}}}, "in_rev-vdW-DF2": {"apart": {"CH2NH2*": "C to 1 Si; N to 1 Mo", "CH2NH*": "C to 1 Si; N to 1 Mo and 1 Si", "H*": "H to 1 Mo and 1 Si"}, "along_the_path": {"before": {"eV_against_the_top_on_the_structures_mesh": -0.6, "parting_N4–H5_Å": 1.04, "bonded": "C to 1 Si; N to 1 Si"}, "top": {"eV_against_the_top_on_the_structures_mesh": 0.0, "parting_N4–H5_Å": 1.46, "bonded": "C to 1 Si; N to 1 Si; H to 1 Mo"}, "after": {"eV_against_the_top_on_the_structures_mesh": -0.62, "parting_N4–H5_Å": 2.28, "bonded": "C to 1 Si; N to 1 Si; H to 2 Mo"}}, "at_the_top": {"bonds_to_the_slab_Å": {"C1–Si(s)": [1.96], "N4–Si(s)": [1.87], "H5–Mo(s)": [2.0]}, "own_bonds_Å": {"C1–H2": 1.1, "C1–H3": 1.1, "C1–N4": 1.49, "N4–H6": 1.03}, "bader_charge_e": -1.14, "bader_charges_e": {"C1": -0.31, "H2": 0.04, "H3": 0.03, "N4": -1.28, "H5": -0.0, "H6": 0.38}, "work_function_eV": {"clean": 5.07, "with_it": 4.42}, "d_band_centre_of_the_bonded_atoms_when_clean_eV": -0.1, "largest_move_of_a_slab_atom_Å": 0.7, "wavenumbers_cm-1": "1209i 164 250 316 447 502 656 720 889 917 1073 1119 1225 1242 1391 2931 3001 3370", "structure_Å": "C1 0.00 0.00 1.25; H2 -0.71 -0.43 1.97; H3 1.03 -0.05 1.64; N4 -0.36 1.42 0.95; H5 0.62 1.52 -0.12; H6 -0.10 2.07 1.70; Si(s) -0.22 -0.93 -0.46; Si(s) -2.06 1.54 0.17; Mo(s) 0.66 3.17 -1.24"}}, "doubts": ["Some of these results are doubtful; see the notes after them."], "notes_on_the_results": {"doubts": ["CH2NH2* moves an atom of the slab by 0.87 Å, so it doesn't simply lie on the face as that was cut."]}, "run_times": ["a search for a fragment's poses with the learned potential PET-MAD (66 atoms): 123 s on 16 vCPUs (AMD EPYC).", "a search for a step's saddles with the learned potential PET-MAD (66 atoms): 611 s on 16 vCPUs (AMD EPYC).", "rev-vdW-DF2 search for a saddle and its ends in our DFT code, with the learned potential PET-MAD choosing the steps, 2 runs (66 atoms): 279 to 586 s each on 16 vCPUs (AMD EPYC, Intel Xeon).", "rev-vdW-DF2 relaxation of a slab in our DFT code (60 atoms): 35 s on 16 vCPUs (Intel Xeon).", "rev-vdW-DF2 single point on a slab in our DFT code, with a search for lower electronic states, 3 runs (60 to 66 atoms): 17 to 202 s each on 16 vCPUs (AMD EPYC).", "r²SCAN+rVV10 single point on a slab in our DFT code, with a search for lower electronic states, 2 runs (60 to 66 atoms): 61 to 216 s each on 16 vCPUs (AMD EPYC, Intel Xeon).", "optB88-vdW single point on a slab in our DFT code, with a search for lower electronic states, 2 runs (60 to 66 atoms): 58 to 101 s each on 16 vCPUs (AMD EPYC, Intel Xeon).", "RPBE single point on a slab in our DFT code, with a search for lower electronic states, 2 runs (60 to 66 atoms): 34 to 37 s each on 16 vCPUs (Intel Xeon).", "searches for saddles and their ends with a learned potential, and not DFT (66 atoms): 23 s on one shared H100.", "rev-vdW-DF2 force constants of an adsorbate by finite differences in our DFT code (66 atoms): 571 s on 16 vCPUs (Intel Xeon)."]}